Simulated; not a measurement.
{"formula": "BaCeO2Cl", "space_group": "P4mm", "property": "magnetic ground state among collinear orders", "method": {"name": "r²SCAN+U (U = 1 eV on Ce)", "program": "dft", "known_error": "On oxides and halides of Ce and uranium we have tested it on only two measured magnets, which are too few to give its error."}, "notes": ["The moments are spins alone, and a site's is that within a sphere whose radius is about 0.4 of its atom's shortest bond.", "The electrons with a U may settle in several states, and this is the lowest that a search found in this cell. The moment on Ce is the spin alone, without the orbital moment, which opposes the spin and is usually larger.", "In our tests on UO₂, CeO₂ and CeF₃, the gap in r²SCAN+U was about 1 to 3 eV too narrow (against the measured gaps in Chen and Kaltsoyannis, J. Phys. Chem. C 126, 11426, 2022; Lukens et al., Chemical Science, 2023; and Itoh et al., Journal of Luminescence, 2009)."], "caution": "Some of these results are doubtful; see the notes after them.", "structure": {"cell": {"a": 4.338, "c": 6.689}, "sites": [["Ba", "1a", 0, 0, 0], ["Ce", "1b", 0.5, 0.5, 0.3333], ["O", "2c", 0.5, 0, 0.2168], ["Cl", "1b", 0.5, 0.5, 0.7736]], "relaxed_in": "r²SCAN+U (U = 1 eV on Ce)", "starting_structure": "a calculated one from the Alexandria database"}, "values": {"magnetic_order": "ferromagnetic", "kind_of_order_is_decided_in_this_method": false, "net_moment_μB_per_formula_unit": 1.0, "magnetisation_T": 0.093, "site_moments_μB": {"Ce": 0.92}, "list_of_orders": [{"order": "spins opposed in half of the Ce–Ce pairs at 4.34 Å and none at 6.69 Å", "energy_meV_per_magnetic_atom": -0.1}, {"order": "spins opposed in half of the Ce–Ce pairs at 4.34 Å and all at 6.69 Å", "energy_meV_per_magnetic_atom": -0.1}, {"order": "spins opposed in none of the Ce–Ce pairs at 4.34 Å and all at 6.69 Å", "energy_meV_per_magnetic_atom": 0.0}, {"order": "parallel spins", "energy_meV_per_magnetic_atom": 0}, {"order": "spins opposed in all of the Ce–Ce pairs at 4.34 Å and none at 6.69 Å", "energy_meV_per_magnetic_atom": 0.0}]}, "ground_state": {"method": "r²SCAN+U", "program": "dft", "energy_above_hull_meV_per_atom": 71}, "notes_on_the_results": {"notes": ["By their coarse meshes of k-points, the list's energies can be several meV off.", "The lowest orders that were compared lie within 1 meV per magnetic atom of each other, so in this method the crystal would order only below about 10 K, if at all, unless other pairs of spins couple more strongly.", "The magnetic order is undecided, since the lowest states are too close to rank with confidence. One of them has opposed spins and no net moment, and the values are for another. The pairs that O bridges at over 140° are Ce–O–Ce at 4.34 Å (140°).", "No state is clearly lower than this one, of those found from seven collinear starts. The list's distances and energies, per Ce, are from rougher runs with fewer k-points, on the structure relaxed from parallel spins. With the full k-points, and relaxed only where that promised a gain, the best other state lies 0.1 meV per Ce lower. That is so slight that parallel spins are shown by convention. The gap depends on the order: in r²SCAN+U and on the same k-points, another state, with opposed spins and no net moment, has a gap that is 0.07 eV wider. The list leaves out further states, from +0.1 up."]}}